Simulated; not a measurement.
{"formula": "Hf2ON2", "space_group": "P1", "property": "dielectric response", "method": {"name": "r²SCAN perturbation theory, at 0 K", "program": "dft"}, "notes": ["The indices and the reflectance, at normal incidence, hold well below the gap and above the vibrations, and the polarisability is by Clausius and Mossotti's relation. A single permittivity is a mean over directions, and the single index and the reflectance follow from the mean electronic permittivity. The principal indices are listed lowest first, and the birefringence is their spread.", "Tensors have x along a and y in the plane of a and b, and a Born tensor is that of the atom at its site's listed position, with a row for each direction of the field. An element's sites are numbered in the structure's order.", "The listed frequencies are harmonic, at Γ and transverse, with each degenerate set given once. Stability away from Γ wasn't calculated.", "The static permittivity is for a cell that keeps its shape, so it leaves out any part from a piezoelectric strain.", "The values leave out spin–orbit coupling.", "The remaining notes are on the crystal's structure and ground state.", "The gap in r²SCAN is typically 20 to 30% too narrow, by our tests."], "caution": "Some of these results are doubtful; see the notes after them.", "structure": {"cell": {"a": 8.683, "b": 8.705, "c": 8.712, "alpha": 109.57, "beta": 109.33, "gamma": 109.35}, "sites": [["Hf", "1a", 0, 0, 0], ["Hf", "1a", 0.0003, 0.4916, 0.4921], ["Hf", "1a", 0.0369, 0.7438, 0.2164], ["Hf", "1a", 0.2193, 0.9604, 0.6694], ["Hf", "1a", 0.2466, 0.1957, 0.4626], ["Hf", "1a", 0.2621, 0.709, 0.9718], ["Hf", "1a", 0.2957, 0.469, 0.247], ["Hf", "1a", 0.4788, 0.6843, 0.717], ["Hf", "1a", 0.5048, 0.4331, 0.934], ["Hf", "1a", 0.5065, 0.9269, 0.4266], ["Hf", "1a", 0.5469, 0.2432, 0.2115], ["Hf", "1a", 0.7193, 0.9617, 0.1769], ["Hf", "1a", 0.7478, 0.7153, 0.4523], ["Hf", "1a", 0.7673, 0.216, 0.962], ["Hf", "1a", 0.79, 0.4543, 0.7489], ["Hf", "1a", 0.9704, 0.184, 0.7107], ["O", "1a", 0.0179, 0.7496, 0.9455], ["O", "1a", 0.2104, 0.4401, 0.4549], ["O", "1a", 0.2755, 0.7613, 0.7341], ["O", "1a", 0.2937, 0.2071, 0.2332], ["O", "1a", 0.4782, 0.1553, 0.9281], ["O", "1a", 0.5274, 0.4521, 0.6781], ["O", "1a", 0.7383, 0.4704, 0.4967], ["O", "1a", 0.9931, 0.9317, 0.7363], ["N", "1a", 0.026, 0.4436, 0.721], ["N", "1a", 0.0301, 0.253, 0.9959], ["N", "1a", 0.2245, 0.2214, 0.703], ["N", "1a", 0.2389, 0.6622, 0.1839], ["N", "1a", 0.3023, 0.9864, 0.4774], ["N", "1a", 0.4758, 0.9847, 0.1961], ["N", "1a", 0.4913, 0.6747, 0.9689], ["N", "1a", 0.5161, 0.479, 0.1885], ["N", "1a", 0.5269, 0.72, 0.5061], ["N", "1a", 0.7078, 0.1802, 0.6895], ["N", "1a", 0.7224, 0.9386, 0.9143], ["N", "1a", 0.7707, 0.95, 0.4288], ["N", "1a", 0.7838, 0.4858, 0.0023], ["N", "1a", 0.8016, 0.2511, 0.2367], ["N", "1a", 0.9848, 0.6998, 0.4229], ["N", "1a", 0.9875, 0.9756, 0.2339]], "relaxed_in": "r²SCAN", "starting_structure": "a calculated one from the Materials Project"}, "values": {"static_permittivity": 24.3, "electronic_permittivity": 6.46, "ionic_permittivity": 17.8, "refractive_index": 2.54, "principal_refractive_indices": [2.52, 2.547, 2.56], "birefringence": 0.04, "reflectance_below_the_gap": 0.19, "electronic_polarisability_Å3_per_formula_unit": 9.78, "static_permittivity_tensor": [[24.1, 0.5, -0.8], [0.5, 24.4, 0.2], [-0.8, 0.2, 24.3]], "electronic_permittivity_tensor": [[6.39, 0.04, -0.05], [0.04, 6.53, 0.04], [-0.05, 0.04, 6.46]], "born_charges_e": [{"site": "Hf1", "mean": 5.02, "tensor": [[4.6, -0.37, 0.43], [-0.23, 5.6, -1.16], [0.06, -1.27, 4.85]]}, {"site": "Hf2", "mean": 4.95, "tensor": [[4.61, -0.01, 0.57], [0.1, 4.89, -0.16], [0.73, -0.16, 5.35]]}, {"site": "Hf3", "mean": 4.76, "tensor": [[4.56, -0.01, -0.5], [0.24, 4.34, 0.56], [-0.05, 0.54, 5.38]]}, {"site": "Hf4", "mean": 4.92, "tensor": [[4.41, 0.19, 0.13], [0.27, 5.48, 0.56], [-0.1, 0.42, 4.88]]}, {"site": "Hf5", "mean": 5.07, "tensor": [[3.68, -0.09, 0.09], [-0.23, 5.57, -0.08], [0.07, 0.03, 5.95]]}, {"site": "Hf6", "mean": 5.25, "tensor": [[5.72, 1.0, 0.19], [1.1, 3.94, 0.5], [-0.16, 0.3, 6.08]]}, {"site": "Hf7", "mean": 5.05, "tensor": [[4.67, 0.34, 0.69], [0.06, 5.73, 0.82], [0.58, 0.76, 4.76]]}, {"site": "Hf8", "mean": 5.32, "tensor": [[4.31, 0.7, -0.46], [0.63, 5.02, -0.14], [-0.43, -0.24, 6.61]]}, {"site": "Hf9", "mean": 4.9, "tensor": [[4.75, -0.39, 0.11], [-0.57, 4.97, -0.2], [0.11, -0.23, 4.97]]}, {"site": "Hf10", "mean": 4.83, "tensor": [[5.45, 0.1, 0.56], [0.02, 4.07, 0.13], [0.69, 0.3, 4.98]]}, {"site": "Hf11", "mean": 5.14, "tensor": [[5.48, -0.87, -0.24], [-0.86, 5.96, 0.06], [-0.26, 0.12, 3.99]]}, {"site": "Hf12", "mean": 4.76, "tensor": [[5.22, 0.57, -0.67], [0.58, 4.54, -0.53], [-0.31, -0.44, 4.52]]}, {"site": "Hf13", "mean": 5.14, "tensor": [[5.97, -0.54, 0.31], [-0.35, 5.38, 0.93], [0.36, 0.99, 4.07]]}, {"site": "Hf14", "mean": 5.11, "tensor": [[5.15, -0.39, -0.89], [-0.47, 5.64, -1.08], [-0.73, -1.0, 4.55]]}, {"site": "Hf15", "mean": 4.86, "tensor": [[5.2, 0.23, -0.78], [0.44, 4.9, -0.09], [-0.8, -0.32, 4.49]]}, {"site": "Hf16", "mean": 4.77, "tensor": [[5.42, -0.24, -0.23], [-0.44, 4.5, 0.33], [-0.56, 0.44, 4.4]]}, {"site": "O1", "mean": -2.96, "tensor": [[-3.04, 0.62, 0.28], [0.42, -3.4, -0.55], [0.03, -0.08, -2.44]]}, {"site": "O2", "mean": -2.93, "tensor": [[-3.39, -0.05, 0.26], [-0.17, -2.9, -0.18], [0.04, -0.06, -2.51]]}, {"site": "O3", "mean": -2.88, "tensor": [[-2.87, 0.3, -0.27], [0.35, -3.09, 0.49], [-0.32, 0.34, -2.67]]}, {"site": "O4", "mean": -3.0, "tensor": [[-3.53, -0.53, -0.2], [-0.1, -3.04, 0.26], [-0.01, 0.37, -2.45]]}, {"site": "O5", "mean": -2.91, "tensor": [[-2.75, 0.14, -0.41], [-0.05, -2.37, -0.09], [-0.42, -0.04, -3.62]]}, {"site": "O6", "mean": -2.9, "tensor": [[-3.24, 0.32, -0.33], [0.46, -2.83, -0.25], [-0.07, -0.22, -2.63]]}, {"site": "O7", "mean": -2.89, "tensor": [[-2.44, 0.12, 0.25], [0.23, -2.95, 0.47], [-0.04, 0.44, -3.26]]}, {"site": "O8", "mean": -2.91, "tensor": [[-2.86, -0.15, 0.42], [-0.36, -2.44, 0.27], [0.77, 0.04, -3.43]]}, {"site": "N1", "mean": -3.54, "tensor": [[-3.05, -0.09, -0.22], [-0.51, -4.03, 0.17], [0.03, 0.05, -3.55]]}, {"site": "N2", "mean": -3.51, "tensor": [[-3.42, -0.15, -0.63], [-0.25, -3.36, -0.3], [-0.47, 0.2, -3.76]]}, {"site": "N3", "mean": -3.48, "tensor": [[-3.96, -0.38, -0.04], [-0.01, -2.94, -0.35], [0.19, -0.27, -3.53]]}, {"site": "N4", "mean": -3.51, "tensor": [[-3.66, 0.27, 0.18], [0.44, -3.6, 0.45], [0.1, 0.21, -3.28]]}, {"site": "N5", "mean": -3.49, "tensor": [[-4.31, 0.37, 0.7], [0.12, -3.16, -0.1], [0.14, 0.01, -2.99]]}, {"site": "N6", "mean": -3.54, "tensor": [[-2.89, 0, -0.08], [-0.34, -4.67, -0.11], [-0.11, -0.07, -3.07]]}, {"site": "N7", "mean": -3.6, "tensor": [[-3.61, 0.29, 0.5], [0.32, -4.11, -0.28], [0.41, -0.19, -3.08]]}, {"site": "N8", "mean": -3.51, "tensor": [[-3.39, 0.08, 0.59], [0.12, -3.28, 0], [0.58, -0.14, -3.87]]}, {"site": "N9", "mean": -3.66, "tensor": [[-3.49, -0.52, 0.2], [-0.44, -3.55, 0.42], [0.56, 0.71, -3.95]]}, {"site": "N10", "mean": -3.56, "tensor": [[-2.98, -0.13, -0.13], [0.01, -3.56, -0.42], [0.36, -0.6, -4.15]]}, {"site": "N11", "mean": -3.56, "tensor": [[-3.28, -0.48, -0.31], [-0.52, -3.84, -0.19], [-0.64, -0.57, -3.56]]}, {"site": "N12", "mean": -3.51, "tensor": [[-2.97, -0.02, 0.28], [0.25, -3.68, 0.29], [-0.04, 0.05, -3.89]]}, {"site": "N13", "mean": -3.52, "tensor": [[-3.72, -0.1, 0.09], [-0.04, -3.37, -0.41], [-0.29, -0.57, -3.48]]}, {"site": "N14", "mean": -3.49, "tensor": [[-3.1, -0.23, 0.15], [-0.21, -3.41, -0.54], [0.23, -0.52, -3.98]]}, {"site": "N15", "mean": -3.52, "tensor": [[-3.52, -0.38, 0.14], [-0.18, -3.94, 0.15], [0.14, 0.46, -3.1]]}, {"site": "N16", "mean": -3.46, "tensor": [[-3.72, 0.52, -0.72], [0.16, -3.05, 0.33], [-0.39, 0.19, -3.6]]}], "infrared_active_frequencies_cm-1": [93, 97, 99, 101, 104, 106, 107, 108, 110, 111, 114, 116, 119, 119, 120, 124, 126, 127, 131, 134, 138, 141, 145, 147, 150, 155, 156, 159, 166, 167, 189, 189, 192, 196, 198, 199, 201, 201, 201, 205, 206, 211, 247, 248, 249, 276, 290, 299, 304, 312, 326, 333, 334, 342, 348, 358, 359, 367, 376, 380, 385, 392, 395, 403, 410, 419, 422, 429, 433, 442, 445, 450, 454, 462, 468, 470, 472, 481, 488, 490, 491, 498, 501, 505, 512, 522, 526, 528, 542, 546, 552, 555, 556, 563, 570, 581, 586, 596, 607, 615, 626, 642, 653, 665, 679, 681, 699, 699, 712, 720, 736, 739, 758, 767, 780, 789, 793], "permittivity_that_each_adds": [0.02, 0.01, 0.01, 0.09, 0.03, 0.01, 0.03, 0.0, 0.01, 0.0, 0.03, 0.0, 0.01, 0.08, 0.05, 0.02, 0.03, 0.07, 0.08, 0.09, 0.16, 0.29, 0.11, 0.14, 0.09, 0.03, 0.15, 0.08, 0.02, 0.02, 0.02, 0.02, 0.05, 0.03, 0.0, 0.03, 0.0, 0.01, 0.0, 0.01, 0.04, 0.02, 0.03, 0.04, 0.06, 2.07, 2.56, 1.31, 0.43, 0.64, 1.12, 0.87, 0.28, 0.21, 0.9, 0.19, 0.07, 0.01, 0.41, 0.13, 0.85, 0.1, 0.32, 0.05, 0.08, 0.5, 0.09, 0.12, 0.43, 0.0, 0.14, 0.16, 0.1, 0.07, 0.18, 0.27, 0.01, 0.05, 0.11, 0.02, 0.04, 0.01, 0.1, 0.03, 0.08, 0.0, 0.0, 0.04, 0.02, 0.05, 0.02, 0.0, 0.01, 0.01, 0.01, 0.01, 0.03, 0.05, 0.02, 0.0, 0.01, 0.0, 0.0, 0.01, 0.0, 0.02, 0.02, 0.04, 0.03, 0.04, 0.01, 0.0, 0.02, 0.01, 0.01, 0.0, 0.0], "other_optical_frequencies_cm-1": [], "highest_polar_longitudinal_frequency_cm-1": 797}, "ground_state": {"method": "r²SCAN", "program": "dft", "energy_above_hull_meV_per_atom": 1, "magnetic_order": "none"}, "notes_on_the_results": {"notes": ["The k-mesh may be coarse for the vibrations. It wasn't refined further, since a small error in their forces would change the static permittivity by under 4%.", "Of the 17.8 that the ions add to the mean permittivity, 2.56 comes from the vibration at 290 cm⁻¹ (kinetic energy 72% O, 16% N and 12% Hf) and 2.07 from that at 276 cm⁻¹ (72% O, 14% N and 13% Hf). The lowest vibration that adds 0.1 or more is at 138 cm⁻¹ (98% Hf), and adds 0.16. The polar vibrations' mean frequency, weighted by what each adds and taken over inverse squares, is 267 cm⁻¹.", "The lowest optical vibration's kinetic energy is 98% Hf, and the highest one's 94% N."], "on_the_method": {"known_error": "In our tests against measurements, in r²SCAN, electronic permittivities over 5, in transition metals' compounds, were typically 16% too high (12 crystals), and static ones from 20 to 40 were 16% off (20, mostly measured at room temperature)."}}, "run_times": {"this_property": ["r²SCAN DFPT Γ-point phonons, permittivity and Born charges with their ground state (40 atoms, 3×3×3 k-mesh, further k-points of its own for the field's response): 23 min on 16 vCPUs (Intel Xeon)."]}}